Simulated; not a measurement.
{"formula": "LaRh2Ga2", "space_group": "I4/mmm", "property": "relaxed structure and formation energy", "method": {"name": "r²SCAN", "program": "dft", "known_error": "On alloys and other crystals with few anions or none in our tests, it missed measured formation enthalpies by 0.05 eV per atom and volumes by 1.5% on average. Its competing phases and elements may have used any of our builds. Put on one zero, their energies agreed within 0.13 meV per atom in nine of ten, but about one magnetic run in fifty ended in another state."}, "notes": ["A learned potential took the relaxation's first steps, and DFT finished it. No distortion of lower symmetry was looked for, except any that an order of spins or orbitals brings, so the crystal may be unstable against one.", "The hull is built from a list of measured and predicted phases of these elements, in the same method. Most of those were relaxed by a learned potential and then loosely by DFT, which in a few left the potential's cell as it was.", "In our tests the cohesive energies of 22 transition metals missed by 0.4 eV per atom on average, and a compound carries its elements' errors in proportion.", "The states at the Fermi level are averaged over about 0.1 eV.", "The formation energy is relative to double hcp La, fcc Rh and α-Ga.", "Our list of phases has no other structure of this formula, so none was compared."], "values": {"formation_energy_eV_per_atom": -0.9, "energy_above_hull_meV_per_atom": 0, "cohesive_energy_eV_per_atom": 5.0, "band_gap_eV": 0.0, "states_at_fermi_level_per_eV_per_atom": 0.43, "unenhanced_sommerfeld_coefficient_mJ_per_K2_per_mol_of_atoms": 1.01, "density_g_per_cm3": 8.54, "volume_Å3_per_atom": 18.82, "magnetic_order": "none", "dimensions_of_bonding": 3, "is_polar": false, "nearest_neighbours_Å": {"Rh–Ga": 2.46, "La–Rh": 3.32}, "neighbours": {"La": "8 Rh at 3.32 Å and 8 Ga at 3.33 Å", "Rh": "4 Ga at 2.46 Å, 4 Rh at 3.05 Å and 4 La at 3.32 Å", "Ga": "4 Rh at 2.46 Å, 1 Ga at 2.68 Å and 4 La at 3.33 Å"}, "lowest_mixture_of_other_formulas": [{"formula": "LaRh3Ga2", "space_group": "P6/mmm", "share_of_atoms": 0.48, "formation_energy_eV_per_atom": -0.872, "structure_is_from": "the Materials Project"}, {"formula": "La2Rh3Ga5", "space_group": "Ibam", "share_of_atoms": 0.4, "formation_energy_eV_per_atom": -0.862, "structure_is_from": "Alexandria"}, {"formula": "LaRhGa", "space_group": "Pnma", "share_of_atoms": 0.12, "formation_energy_eV_per_atom": -0.883, "structure_is_by_analogy": true}], "energy_above_that_mixture_meV_per_atom": -30}, "structure": {"cell": {"a": 4.313, "c": 10.117}, "sites": [["La", "2a", 0, 0, 0], ["Rh", "4d", 0, 0.5, 0.25], ["Ga", "4e", 0, 0, 0.3677]], "relaxed_in": "r²SCAN", "before_relaxation": {"source": "a calculated one from the Alexandria database", "space_group": "I4/mmm", "cell": {"a": 4.341, "c": 10.139}, "sites": [["La", "2a", 0, 0, 0], ["Rh", "4d", 0, 0.5, 0.25], ["Ga", "4e", 0, 0, 0.3699]]}}, "notes_on_the_results": {"notes": ["The relaxed crystal is itself among the listed phases, one from OQMD.", "No lower state came from starting with parallel or opposed spins."]}, "run_times": {"relaxation_and_ground_state": ["The learned potential PET-MAD, first guess at the structure, which DFT may not use (5 atoms): 13 s on 4 vCPUs (AMD EPYC).", "r²SCAN single point, 11 runs: from 5 s (5 atoms, 392 k-points, light settings) to 23 s (10 atoms, 216 k-points, spin-polarised, light settings) on 4 vCPUs (AMD EPYC), summing to 1.9 min.", "r²SCAN single point (10 atoms, 256 k-points, spin-polarised, light settings): 12 s on 16 vCPUs (AMD EPYC).", "r²SCAN relaxation (5 atoms, 400 k-points, 6 steps): 14 s on 4 vCPUs (AMD EPYC).", "r²SCAN single point with band energies (5 atoms, 512 k-points, bands at 199 k-points): 12 s on 4 vCPUs (AMD EPYC).", "Together these used 13 vCPU-minutes."]}}